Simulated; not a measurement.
{"formula": "Hf3GeN2", "space_group": "P6_3/mmc", "property": "relaxed structure and formation energy", "method": {"name": "r²SCAN", "program": "dft", "known_error": "On compounds other than oxides and halides in our tests, it missed measured formation enthalpies by 0.06 eV per atom and volumes by 1.6% on average. Its competing phases and elements may have used any of our builds. Put on one zero, their energies agreed within 0.13 meV per atom in nine of ten, but about one magnetic run in fifty ended in another state."}, "notes": ["The values with spin–orbit coupling rest on a further run, with no atom moved. All the others leave it out.", "The hull is built from a list of measured and predicted phases of these elements, in the same method. Most of those were relaxed by a learned potential and then loosely by DFT, which in a few left the potential's cell as it was.", "In our tests the cohesive energies of 22 transition metals missed by 0.4 eV per atom on average, and a compound carries its elements' errors in proportion.", "The states at the Fermi level are averaged over about 0.1 eV.", "A label such as Hf1 counts that element's sites, in the structure's order.", "The formation energy is relative to hcp Hf, diamond Ge and N₂ molecules.", "Our list of phases has no other structure of this formula, so none was compared."], "values": {"formation_energy_eV_per_atom": -1.413, "energy_above_hull_meV_per_atom": 97, "cohesive_energy_eV_per_atom": 6.84, "band_gap_eV": 0.0, "states_at_fermi_level_per_eV_per_atom": 0.28, "unenhanced_sommerfeld_coefficient_mJ_per_K2_per_mol_of_atoms": 0.65, "density_g_per_cm3": 12.66, "volume_Å3_per_atom": 13.91, "magnetic_order": "none", "formation_energy_with_spin_orbit_eV_per_atom": -1.409, "band_gap_with_spin_orbit_eV": 0.0, "states_at_fermi_level_with_spin_orbit_per_eV_per_atom": 0.28, "dimensions_of_bonding": 3, "is_polar": false, "nearest_neighbours_Å": {"Hf–N": 2.24, "Hf–Ge": 2.81}, "neighbours": {"Hf1": "6 N at 2.24 Å and 12 Hf (6 at 3.18 and 6 at 3.20 Å) [HfN₆ octahedron]", "Hf2": "3 N at 2.28 Å, 3 Ge at 2.81 Å and 9 Hf (6 at 3.18 and 3 at 3.20 Å)", "Ge": "6 Hf at 2.81 Å", "N": "6 Hf (3 at 2.24 and 3 at 2.28 Å) [NHf₆ octahedron]"}, "shortest_distances_of_other_pairs_Å": {"Ge–Ge": 3.18}, "lowest_mixture_of_other_formulas": [{"formula": "HfN", "space_group": "P6_3/mmc", "share_of_atoms": 0.667, "formation_energy_eV_per_atom": -1.918, "structure_is_from": "OQMD"}, {"formula": "Hf5Ge4", "space_group": "Pnma", "share_of_atoms": 0.25, "formation_energy_eV_per_atom": -0.763, "structure_is_from": "the Materials Project"}, {"formula": "HfGe2", "space_group": "Cmcm", "share_of_atoms": 0.083, "formation_energy_eV_per_atom": -0.479, "structure_is_from": "the Materials Project"}], "energy_above_that_mixture_meV_per_atom": 97}, "structure": {"cell": {"a": 3.182, "c": 19.034}, "sites": [["Hf", "2a", 0, 0, 0], ["Hf", "4f", "1/3", "2/3", 0.138], ["Ge", "2b", 0, 0, 0.25], ["N", "4f", "1/3", "2/3", 0.5673]], "relaxed_in": "r²SCAN", "before_relaxation": {"source": "a calculated one from the Open Quantum Materials Database", "space_group": "P6_3/mmc", "cell": {"a": 3.184, "c": 19.081}, "sites": [["Hf", "2a", 0, 0, 0], ["Hf", "4f", "1/3", "2/3", 0.1375], ["Ge", "2b", 0, 0, 0.25], ["N", "4f", "1/3", "2/3", 0.5679]]}}, "notes_on_the_results": {"notes": ["DFT reaches this structure both by itself and after a learned potential has taken the relaxation's first steps. No distortion of lower symmetry was looked for, except any that an order of spins or orbitals brings, so the crystal may be unstable against one.", "Through its 6 N, Hf1 shares edges with 12 Hf, and corners with 6 Hf (Hf–N–Hf 179°). Through its 3 N, Hf2 shares edges with 3 Hf, and corners with 9 Hf (Hf–N–Hf 89 to 179°). That count leaves out Ge.", "The HfN in the mixture lies 39 meV per atom below a measured form, which is in space group Fm-3m (COD 1539063).", "No lower state came from starting with parallel spins.", "Its electrons could fill whole bands, but these overlap the next by at least 1.12 eV."]}, "run_times": {"relaxation_and_ground_state": ["The learned potential PET-MAD, first guess at the structure, which DFT may not use (12 atoms): 17 s on 4 vCPUs (AMD EPYC).", "r²SCAN single point, 6 runs (12 atoms): from 11 s (242 k-points, light settings) to 24 s (242 k-points, spin-polarised, light settings) on 4 vCPUs (AMD EPYC), summing to 1.9 min.", "r²SCAN relaxation (12 atoms, 363 k-points, 7 steps): 22 s on 16 vCPUs (AMD EPYC).", "r²SCAN relaxation (12 atoms, 162 k-points, 5 steps): 27 s on 4 vCPUs (AMD EPYC).", "r²SCAN single point with band energies (12 atoms, 288 k-points, bands at 153 k-points): 13 s on 16 vCPUs (AMD EPYC).", "r²SCAN single point with density of states (12 atoms, 162 k-points, 1,296-point k-mesh for the density of states): 24 s on 4 vCPUs (AMD EPYC).", "r²SCAN+SOC single point with density of states (12 atoms, 162 k-points, 1,296-point k-mesh for the density of states): 33 s on 16 vCPUs (AMD EPYC).", "Together these used 30 vCPU-minutes."]}}